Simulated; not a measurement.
{"material": "P4/nmm ZrSiS(001) on P6/mmm TaB₂(10-12)", "family": "joints between two conductors", "design": {"substrate": "TaB2", "film": "ZrSiS", "fit": 1}, "method": "One abrupt interface between two stoichiometric slabs in vacuum, at 0 K, with the film strained to the substrate. Indices are on the axes of each space group's standard setting. Each crystal was relaxed beforehand in r²SCAN+rVV10 in VASP. The learned potential PET-MAD ranked its faces and endings, and with D3 chose the arrangement, and but for magnetic metals and some other magnets set the film's thinning and inner displacements and each slab's far face, which DFT holds as they are. r²SCAN+rVV10 in our DFT code (PAW, 480 eV, dipole correction) relaxed up to 6 Å on each side of the interface, and the same atoms of each slab alone, for up to three pairs of endings. The values are those of the pair with the highest work of separation less the cost of its two cuts, which is the potential's less what the bare slabs gain in DFT.", "check_against_measurements": {"summary": "The works were compared with published values for 30 pairs. The 6 pairs of solid elements, whose values rest on estimated surface energies, were 0.27 J/m² off (root mean square), but the 24 of a metal on a carbide, nitride or boride, mostly measured as liquid drops and then raised by 28% (the median by which the solid metals' calculated surface energies exceed their liquids' measured surface tensions), were 1.3 J/m² too high on average, and their differences hardly beat predicting none (1.15 against 1.26 J/m²). The work functions of 41 faces, nearly all of elements, were 0.31 eV off, and 0.11 eV too low on average. Works between other compounds, and the distance, are unchecked. About a fifth of the library was added after this comparison: most of its magnets, ordered alloys and semimetals, every crystal of over 24 atoms, and those with Pr, Nd or a noble gas.", "properties": {"work of separation": {"bar": "missed, with an error in a change of 1.18 J/m², against a bar of 0.45 and 1.44 for predicting no change", "least_change_taken_as_resolved": "1.45 J/m²"}, "contact potential": {"bar": "missed, with an error in a change of 0.41 eV, against a bar of 0.30 and 0.82 for predicting no change", "least_change_taken_as_resolved": "0.45 eV"}}}, "warnings": ["Nothing tests how far the two crystals would react in time, or whether this interface could be grown. Other faces, endings or oxygen contents can give very different values."], "caution": "Some of these results are doubtful; see the notes after them.", "substrate": {"formula": "TaB2", "space_group": "P6/mmm", "lattice_lengths_A": [3.082, 3.082, 3.31], "face": "(10-12)", "cells_in_the_ending": 1, "outer_planes_before_relaxing": "Ta, B at 0.5 Å, B at 0.9 Å, Ta at 1.4 Å", "on_the_relaxed_bare_face": "each element's outermost atom lies at a depth of 0.0 Å for Ta and 0.0 Å for B", "bare_work_function_eV": 4.16}, "film": {"formula": "ZrSiS", "space_group": "P4/nmm", "lattice_lengths_A": [3.544, 3.544, 8.116], "face": "(001)", "cells_in_the_ending": 1, "outer_planes_before_relaxing": "S, Zr at 0.9 Å", "on_the_relaxed_bare_face": "each element's outermost atom lies at a depth of 0.0 Å for S, 1.0 Å for Zr and 3.2 Å for Si", "note": "The lattice lengths are the unstrained crystal's, and the bare levels the strained film's.", "bare_work_function_eV": 4.81}, "fit": "8 cells of ZrSiS(001) on 5 of TaB₂(10-12), with [100] along [4-2-2-3], in 96.8 Å² and 216 atoms; the film is strained by −0.9% and −2.8% in the plane and +1.9% along its normal", "values": {"work_of_separation_J_per_m2": 1.59, "shortest_distance_across_A": 2.38, "contact_potential_eV": 0.65}, "standard_errors": {}, "definitions": {"work_of_separation_J_per_m2": "The energy to part the interface into two relaxed slabs, with the film still strained.", "shortest_distance_across_A": "The shortest distance between an atom of the substrate and one of the film.", "contact_potential_eV": "The film's work function less the substrate's, on the bare faces that join."}, "search": ["the learned potential PET-MAD, with D3's dispersion, relaxed 32 placings of 2 pairs of endings, and has a work of separation of 1.65 J/m² for this one", "TaB₂ ends, before relaxing and in one cell of its face, in Ta, B at 0.5 Å, B at 0.9 Å, Ta at 1.4 Å", "ZrSiS ends, before relaxing and in one cell of its face, in S, Zr at 0.9 Å"], "other_endings": ["in the same DFT with TaB₂ ending in B, B at 0.5 Å, Ta at 0.9 Å, B at 1.4 Å, which ranks 1.08 J/m² behind: contact potential −0.19 eV and work of separation 0.60 J/m², with a bare work function of 5.00 eV for TaB₂ and S–B nearest across (its joined cell's furthest atom, of B, moved 0.22 Å)"], "bonding": "shortest distance across 2.38 Å (S–Ta, the film's atom first); contacts within 1.17 times their covalent radii and 0.7 Å of both atoms' shortest: S–Ta 9.3 per nm² at 2.38–2.91 Å, Zr–Ta 1.0 per nm² at 3.30 Å", "structure": {"cell_A": [[3.082, 6.281, 0.0], [-12.328, 6.281, 0.0], [0.0, 0.0, 40.32]], "symbols": "B B Ta B B Ta B B Ta B B Ta B B Ta B B Ta B B Ta B B Ta B B Ta B B Ta B B Ta B B Ta B B Ta B B Ta B B Ta B B Ta B B Ta B B Ta B B Ta B B Ta B B Ta B B Ta B B Ta B B Ta B B Ta B B Ta B B Ta B B Ta B B Ta B B Ta B B Ta B B Ta B B Ta B B Ta B B Ta B B Ta B B Ta B B Ta B B Ta B B Ta S Zr Si Si Zr S S Zr Si Si Zr S S Zr Si Si Zr S S Zr Si Si Zr S S Zr Si Si Zr S S Zr Si Si Zr S S Zr Si Si Zr S S Zr Si Si Zr S S Zr Si Si Zr S S Zr Si Si Zr S S Zr Si Si Zr S S Zr Si Si Zr S S Zr Si Si Zr S S Zr Si Si Zr S S Zr Si Si Zr S S Zr Si Si Zr S", "substrate_atoms": 120, "positions_from_the_learned_potential_A": [[-6.16, 10.73, 6.64], [-7.7, 11.52, 6.89], [-7.7, 9.26, 7.47], [-7.7, 6.8, 7.69], [-9.25, 7.55, 8.15], [-9.25, 5.21, 8.83], [-6.16, 9.07, 9.26], [-7.71, 9.86, 9.72], [-7.7, 7.48, 10.15], [-7.7, 11.4, 10.65], [-9.25, 12.16, 11.11], [-6.16, 9.77, 11.57], [-6.16, 7.38, 12.03], [-7.7, 8.14, 12.49], [-10.78, 5.75, 12.99], [-7.7, 9.65, 13.44], [-9.24, 10.42, 13.9], [-6.16, 8.02, 14.35], [-9.24, 5.68, 14.88], [-7.7, 6.45, 15.32], [-7.7, 10.33, 15.69], [-7.69, 8.06, 16.35], [-9.24, 8.77, 16.6], [-9.26, 6.54, 17.1], [-6.16, 4.45, 6.64], [-7.7, 5.24, 6.89], [-4.62, 9.26, 7.47], [-4.62, 6.8, 7.69], [-6.16, 7.55, 8.15], [-6.16, 5.21, 8.83], [-3.08, 9.07, 9.26], [-4.62, 9.86, 9.72], [-4.62, 7.48, 10.15], [-7.7, 5.12, 10.65], [-9.25, 5.88, 11.11], [-6.16, 3.49, 11.57], [-3.08, 7.38, 12.03], [-4.62, 8.13, 12.5], [-7.7, 5.75, 12.99], [-4.62, 9.65, 13.44], [-6.16, 10.42, 13.91], [-3.09, 8.01, 14.34], [-6.17, 5.66, 14.85], [-4.63, 6.43, 15.3], [-7.7, 4.04, 15.71], [-4.65, 8.03, 16.37], [-6.17, 8.77, 16.74], [-6.18, 6.37, 17.07], [-3.08, 4.45, 6.64], [-4.62, 5.24, 6.89], [-4.62, 2.97, 7.47], [-1.54, 6.8, 7.69], [-3.08, 7.55, 8.15], [-3.08, 5.21, 8.83], [-3.08, 2.79, 9.26], [-4.62, 3.58, 9.72], [-1.54, 7.48, 10.15], [-4.62, 5.12, 10.65], [-6.16, 5.88, 11.11], [-3.08, 3.49, 11.57], [-0.0, 7.38, 12.03], [-1.54, 8.13, 12.5], [-4.62, 5.75, 12.99], [-4.62, 3.37, 13.46], [-6.16, 4.13, 13.91], [-3.09, 1.73, 14.35], [-3.09, 5.66, 14.86], [-1.56, 6.43, 15.31], [-4.62, 4.02, 15.74], [-1.56, 8.01, 16.39], [-3.1, 8.74, 16.57], [-3.15, 6.43, 17.09], [-9.24, 10.73, 6.64], [1.54, 5.24, 6.89], [-10.79, 9.26, 7.47], [-10.79, 6.8, 7.69], [0.0, 1.27, 8.15], [-9.25, 11.49, 8.83], [-9.25, 9.07, 9.26], [1.54, 3.58, 9.72], [-10.79, 7.48, 10.15], [1.54, 5.12, 10.65], [0.0, 5.88, 11.11], [-9.25, 9.77, 11.57], [-9.24, 7.38, 12.03], [-10.79, 8.14, 12.5], [1.54, 5.75, 12.99], [1.54, 3.37, 13.44], [-0.0, 4.14, 13.91], [-9.23, 8.03, 14.34], [-9.24, 11.95, 14.87], [-10.78, 6.45, 15.3], [1.53, 4.06, 15.71], [-10.78, 8.06, 16.25], [0.01, 2.45, 16.58], [-12.23, 6.42, 17.12], [0.0, 4.45, 6.64], [-1.54, 5.24, 6.89], [-1.54, 2.97, 7.47], [1.54, 6.8, 7.69], [0.0, 7.55, 8.15], [0.0, 5.21, 8.83], [0.0, 2.79, 9.26], [-1.54, 3.58, 9.72], [-1.54, 1.2, 10.15], [-1.54, 5.12, 10.65], [-3.08, 5.88, 11.11], [0.0, 3.49, 11.57], [-0.0, 1.1, 12.03], [-1.55, 1.85, 12.5], [-1.55, 5.74, 12.98], [-1.55, 3.37, 13.45], [-3.09, 4.13, 13.91], [-0.0, 1.74, 14.33], [-0.01, 5.66, 14.84], [1.56, 6.44, 15.33], [-1.54, 4.03, 15.75], [-1.52, 1.72, 16.39], [-3.08, 2.41, 16.63], [-0.01, 6.41, 17.02], [-3.86, 2.28, 33.68], [-0.01, 6.21, 32.69], [-1.55, 7.0, 30.51], [-2.32, 1.5, 30.52], [-3.86, 2.29, 28.34], [-0.01, 6.21, 27.42], [-3.86, 2.29, 25.39], [-0.01, 6.21, 24.46], [-1.55, 7.01, 22.3], [-2.33, 1.51, 22.32], [-3.81, 2.32, 20.14], [-0.01, 6.21, 19.4], [-0.78, 0.71, 33.68], [-9.25, 10.92, 32.69], [1.53, 5.43, 30.51], [-11.57, 6.21, 30.52], [-0.78, 0.72, 28.34], [-9.26, 10.92, 27.42], [-0.78, 0.72, 25.39], [-9.26, 10.93, 24.46], [1.53, 5.42, 22.31], [-11.56, 6.2, 22.31], [-0.79, 0.73, 20.18], [-9.32, 11.0, 19.09], [-10.03, 5.43, 33.68], [-6.17, 9.35, 32.69], [-7.71, 10.14, 30.51], [-8.48, 4.64, 30.52], [-10.03, 5.43, 28.34], [-6.17, 9.35, 27.42], [-10.03, 5.43, 25.39], [-6.18, 9.36, 24.46], [-7.72, 10.13, 22.28], [-8.48, 4.64, 22.27], [-10.06, 5.37, 20.11], [-6.18, 9.32, 19.07], [-6.94, 3.86, 33.68], [-3.09, 7.78, 32.69], [-4.63, 8.57, 30.51], [-5.4, 3.07, 30.52], [-6.94, 3.86, 28.34], [-3.09, 7.78, 27.42], [-6.95, 3.86, 25.39], [-3.09, 7.78, 24.46], [-4.63, 8.58, 22.28], [-5.41, 3.09, 22.26], [-6.95, 3.87, 20.07], [-3.04, 7.78, 19.23], [-2.32, 5.43, 33.68], [-1.55, 3.07, 32.69], [-3.09, 3.86, 30.51], [-0.78, 4.64, 30.52], [-2.32, 5.43, 28.34], [-1.55, 3.07, 27.42], [-2.32, 5.43, 25.39], [-1.55, 3.07, 24.46], [-3.1, 3.87, 22.3], [-0.78, 4.64, 22.31], [-2.33, 5.43, 20.14], [-1.54, 3.11, 19.22], [0.76, 3.86, 33.68], [-10.8, 7.78, 32.69], [-0.01, 2.29, 30.51], [-10.03, 9.35, 30.52], [0.76, 3.86, 28.34], [-10.8, 7.78, 27.42], [0.76, 3.86, 25.39], [-10.8, 7.78, 24.46], [-0.0, 2.28, 22.31], [-10.02, 9.34, 22.28], [0.75, 3.84, 20.14], [-10.83, 7.65, 19.1], [-8.49, 8.57, 33.68], [-7.71, 6.21, 32.69], [-9.26, 7.0, 30.51], [-6.94, 7.78, 30.52], [-8.49, 8.57, 28.34], [-7.72, 6.21, 27.42], [-8.49, 8.57, 25.39], [-7.72, 6.21, 24.46], [-9.26, 6.99, 22.26], [-6.95, 7.79, 22.28], [-8.5, 8.59, 20.1], [-7.73, 6.22, 19.1], [-5.4, 7.0, 33.68], [-4.63, 4.64, 32.69], [-6.17, 5.43, 30.51], [-3.86, 6.21, 30.52], [-5.4, 7.0, 28.34], [-4.63, 4.64, 27.42], [-5.41, 7.0, 25.39], [-4.63, 4.64, 24.46], [-6.18, 5.43, 22.26], [-3.87, 6.22, 22.3], [-5.38, 7.02, 20.12], [-4.6, 4.82, 18.79]], "relaxed_positions_A": [[-6.16, 10.73, 6.64], [-7.7, 11.52, 6.89], [-7.7, 9.26, 7.47], [-7.7, 6.8, 7.69], [-9.25, 7.55, 8.15], [-9.25, 5.21, 8.83], [-6.16, 9.07, 9.26], [-7.71, 9.86, 9.72], [-7.7, 7.48, 10.15], [-7.7, 11.4, 10.65], [-9.25, 12.16, 11.11], [-6.16, 9.77, 11.57], [-6.16, 7.39, 12.04], [-7.7, 8.15, 12.49], [-10.79, 5.77, 12.99], [-7.7, 9.68, 13.45], [-9.23, 10.44, 13.91], [-6.16, 8.05, 14.33], [-9.24, 5.71, 14.9], [-7.69, 6.47, 15.32], [-7.68, 10.35, 15.7], [-7.68, 8.11, 16.37], [-9.22, 8.79, 16.65], [-9.23, 6.56, 17.12], [-6.16, 4.45, 6.64], [-7.7, 5.24, 6.89], [-4.62, 9.26, 7.47], [-4.62, 6.8, 7.69], [-6.16, 7.55, 8.15], [-6.16, 5.21, 8.83], [-3.08, 9.07, 9.26], [-4.62, 9.86, 9.72], [-4.62, 7.48, 10.15], [-7.7, 5.12, 10.65], [-9.25, 5.88, 11.11], [-6.16, 3.49, 11.57], [-3.08, 7.39, 12.04], [-4.62, 8.15, 12.48], [-7.71, 5.76, 12.98], [-4.62, 9.67, 13.45], [-6.16, 10.44, 13.9], [-3.08, 8.04, 14.33], [-6.16, 5.69, 14.87], [-4.62, 6.46, 15.31], [-7.71, 4.06, 15.7], [-4.65, 8.08, 16.39], [-6.16, 8.78, 16.69], [-6.18, 6.46, 17.09], [-3.08, 4.45, 6.64], [-4.62, 5.24, 6.89], [-4.62, 2.97, 7.47], [-1.54, 6.8, 7.69], [-3.08, 7.55, 8.15], [-3.08, 5.21, 8.83], [-3.08, 2.79, 9.26], [-4.62, 3.58, 9.72], [-1.54, 7.48, 10.15], [-4.62, 5.12, 10.65], [-6.16, 5.88, 11.11], [-3.08, 3.49, 11.57], [-0.0, 7.39, 12.04], [-1.54, 8.15, 12.49], [-4.63, 5.76, 12.98], [-4.62, 3.39, 13.46], [-6.16, 4.15, 13.9], [-3.08, 1.76, 14.35], [-3.08, 5.68, 14.88], [-1.55, 6.45, 15.33], [-4.62, 4.06, 15.71], [-1.55, 8.07, 16.4], [-3.1, 8.78, 16.6], [-3.14, 6.52, 17.13], [-9.24, 10.73, 6.64], [1.54, 5.24, 6.89], [-10.79, 9.26, 7.47], [-10.79, 6.8, 7.69], [0.0, 1.27, 8.15], [-9.25, 11.49, 8.83], [-9.25, 9.07, 9.26], [1.54, 3.58, 9.72], [-10.79, 7.48, 10.15], [1.54, 5.12, 10.65], [0.0, 5.88, 11.11], [-9.25, 9.77, 11.57], [-9.24, 7.39, 12.04], [-10.78, 8.15, 12.49], [1.55, 5.77, 12.99], [1.55, 3.4, 13.46], [0.01, 4.16, 13.92], [-9.23, 8.05, 14.34], [-9.24, 11.98, 14.9], [-10.77, 6.47, 15.32], [1.54, 4.08, 15.71], [-10.77, 8.1, 16.29], [0.02, 2.49, 16.63], [-12.22, 6.48, 17.16], [0.0, 4.45, 6.64], [-1.54, 5.24, 6.89], [-1.54, 2.97, 7.47], [1.54, 6.8, 7.69], [0.0, 7.55, 8.15], [0.0, 5.21, 8.83], [0.0, 2.79, 9.26], [-1.54, 3.58, 9.72], [-1.54, 1.2, 10.15], [-1.54, 5.12, 10.65], [-3.08, 5.88, 11.11], [0.0, 3.49, 11.57], [-0.0, 1.11, 12.04], [-1.54, 1.87, 12.49], [-1.54, 5.76, 12.98], [-1.54, 3.39, 13.46], [-3.08, 4.15, 13.91], [0.01, 1.76, 14.33], [0.0, 5.69, 14.87], [1.56, 6.47, 15.36], [-1.54, 4.06, 15.72], [-1.52, 1.78, 16.43], [-3.08, 2.47, 16.67], [-0.01, 6.48, 17.06], [-3.86, 2.36, 33.83], [-0.0, 6.29, 32.83], [-1.55, 7.08, 30.66], [-2.32, 1.58, 30.66], [-3.86, 2.37, 28.49], [-0.0, 6.29, 27.57], [-3.86, 2.37, 25.53], [-0.01, 6.29, 24.61], [-1.55, 7.09, 22.41], [-2.32, 1.59, 22.43], [-3.81, 2.39, 20.24], [0.01, 6.29, 19.44], [-0.77, 0.79, 33.83], [-9.25, 11.0, 32.83], [1.54, 5.51, 30.66], [-11.56, 6.29, 30.66], [-0.77, 0.8, 28.49], [-9.25, 11.0, 27.57], [-0.78, 0.8, 25.53], [-9.25, 11.01, 24.61], [1.54, 5.5, 22.42], [-11.56, 6.29, 22.42], [-0.78, 0.81, 20.28], [-9.31, 11.09, 19.17], [-10.02, 5.51, 33.83], [-6.17, 9.43, 32.83], [-7.71, 10.22, 30.66], [-8.48, 4.72, 30.66], [-10.02, 5.51, 28.49], [-6.17, 9.43, 27.57], [-10.02, 5.51, 25.53], [-6.17, 9.44, 24.61], [-7.72, 10.21, 22.39], [-8.48, 4.73, 22.39], [-10.06, 5.46, 20.21], [-6.18, 9.44, 19.23], [-6.94, 3.94, 33.83], [-3.08, 7.86, 32.83], [-4.63, 8.65, 30.66], [-5.4, 3.15, 30.66], [-6.94, 3.94, 28.49], [-3.09, 7.86, 27.57], [-6.94, 3.94, 25.53], [-3.09, 7.86, 24.61], [-4.62, 8.66, 22.4], [-5.4, 3.17, 22.39], [-6.94, 3.94, 20.2], [-3.03, 7.83, 19.3], [-2.32, 5.51, 33.83], [-1.54, 3.15, 32.83], [-3.09, 3.94, 30.66], [-0.77, 4.72, 30.66], [-2.32, 5.51, 28.49], [-1.55, 3.15, 27.57], [-2.32, 5.51, 25.53], [-1.55, 3.15, 24.61], [-3.1, 3.95, 22.4], [-0.77, 4.72, 22.43], [-2.31, 5.51, 20.24], [-1.53, 3.17, 19.32], [0.77, 3.94, 33.83], [-10.79, 7.86, 32.83], [-0.0, 2.37, 30.66], [-10.02, 9.43, 30.66], [0.77, 3.94, 28.49], [-10.79, 7.86, 27.57], [0.76, 3.94, 25.53], [-10.79, 7.86, 24.61], [0.0, 2.37, 22.42], [-10.02, 9.43, 22.4], [0.75, 3.92, 20.25], [-10.84, 7.73, 19.18], [-8.48, 8.65, 33.83], [-7.71, 6.29, 32.83], [-9.25, 7.08, 30.66], [-6.94, 7.86, 30.66], [-8.48, 8.65, 28.49], [-7.71, 6.29, 27.57], [-8.48, 8.65, 25.53], [-7.71, 6.29, 24.61], [-9.25, 7.07, 22.38], [-6.95, 7.87, 22.39], [-8.5, 8.67, 20.19], [-7.72, 6.3, 19.14], [-5.4, 7.08, 33.83], [-4.63, 4.72, 32.83], [-6.17, 5.51, 30.66], [-3.86, 6.29, 30.66], [-5.4, 7.08, 28.49], [-4.63, 4.72, 27.57], [-5.4, 7.08, 25.53], [-4.63, 4.72, 24.61], [-6.17, 5.52, 22.37], [-3.86, 6.3, 22.41], [-5.37, 7.12, 20.2], [-4.58, 4.89, 18.94]], "largest_force_eV_per_A": 0.017}, "notes_on_the_results": {"warnings": ["ZrSiS has few states at its Fermi level, which its faces, strain or doping can therefore move, and it's calculated without spin–orbit coupling."]}, "run_times": ["structure search with the learned potential PET-MAD and D3 (216 atoms): 260 s on 16 vCPUs (Intel Xeon).", "r²SCAN+rVV10 relaxation of a slab in our DFT code, 5 runs (96 to 216 atoms): 78 to 1,054 s each on 16 vCPUs (AMD EPYC, Intel Xeon).", "r²SCAN+rVV10 single point of a slab in our DFT code, 2 runs (216 atoms): 437 to 456 s each on 60 vCPUs (Intel Xeon).", "r²SCAN+rVV10 single point of a slab in our DFT code, 3 runs (96 to 120 atoms): 155 to 388 s each on 16 vCPUs (AMD EPYC, Intel Xeon)."]}